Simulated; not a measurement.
{"formula": "BaAsSe2F", "space_group": "P-1", "property": "relaxed structure and formation energy", "method": {"name": "r²SCAN+rVV10", "program": "dft", "known_error": "On layered crystals in our tests, it missed measured formation enthalpies by 0.08 eV per atom and volumes by 1.9% on average. Its competing phases and elements may have used any of our builds. Put on one zero, their energies agreed within 0.13 meV per atom in nine of ten, but about one magnetic run in fifty ended in another state."}, "notes": ["A learned potential took the relaxation's first steps, and DFT finished it. No distortion of lower symmetry was looked for, except any that an order of spins or orbitals brings, so the crystal may be unstable against one.", "The hull is built from a list of measured and predicted phases of these elements, in the same method. Most of those were relaxed by a learned potential and then loosely by DFT, which in a few left the potential's cell as it was.", "A label such as Ba1 counts that element's sites, in the structure's order.", "The formation energy is relative to bcc Ba, grey As, trigonal Se and F₂ molecules.", "Our list of phases has no other structure of this formula, so none was compared.", "The gap in r²SCAN+rVV10 is typically 20 to 30% too narrow, by our tests."], "values": {"formation_energy_eV_per_atom": -1.855, "energy_above_hull_meV_per_atom": 0, "cohesive_energy_eV_per_atom": 4.17, "band_gap_eV": 1.63, "gap_is_direct": false, "least_direct_gap_eV": 1.72, "density_g_per_cm3": 4.98, "volume_Å3_per_atom": 25.97, "magnetic_order": "none", "dimensions_of_bonding": 2, "is_polar": false, "nearest_neighbours_Å": {"As–Se": 2.34, "Ba–F": 2.65}, "neighbours": {"Ba1 and Ba2": "4 F at 2.65 to 2.67 Å and 5 Se at 3.30 to 3.79 Å [1 more Se at 4.18 to 4.24 Å]", "As1 and As2": "3 Se at 2.34 to 2.49 Å [AsSe₃ trigonal pyramid]", "Se1 and Se4": "2 As at 2.43 to 2.49 Å (104 to 106° apart) and 1 Ba at 3.55 to 3.79 Å", "Se2 and Se3": "1 As at 2.34 to 2.35 Å and 4 Ba at 3.30 to 3.41 Å", "F1 and F2": "4 Ba at 2.65 to 2.67 Å"}, "lowest_mixture_of_other_formulas": [{"formula": "Ba2As2Se5", "space_group": "P2_1", "share_of_atoms": 0.45, "formation_energy_eV_per_atom": -1.222, "structure_is_from": "the Materials Project"}, {"formula": "BaF2", "space_group": "Fm-3m", "share_of_atoms": 0.3, "formation_energy_eV_per_atom": -4.222, "structure_is_from": "the Materials Project"}, {"formula": "As2Se3", "space_group": "P2_1/c", "share_of_atoms": 0.25, "formation_energy_eV_per_atom": -0.137, "structure_is_from": "the Materials Project"}], "energy_above_that_mixture_meV_per_atom": -4}, "structure": {"cell": {"a": 6.133, "b": 6.32, "c": 13.485, "alpha": 85.13, "beta": 85.75, "gamma": 89.53}, "sites": [["Ba", "2i", 0.2286, 0.4753, 0.1121], ["Ba", "2i", 0.2719, 0.014, 0.8901], ["As", "2i", 0.2574, 0.6389, 0.6267], ["As", "2i", 0.2501, 0.9799, 0.3727], ["Se", "2i", 0.1415, 0.3481, 0.392], ["Se", "2i", 0.2118, 0.9585, 0.202], ["Se", "2i", 0.285, 0.5291, 0.7957], ["Se", "2i", 0.3445, 1.0137, 0.6264], ["F", "2i", -0.0002, 0.751, 0.0026], ["F", "2i", 0.4993, 0.2557, 0.9967]], "relaxed_in": "r²SCAN+rVV10", "before_relaxation": {"source": "a guess, made by putting other elements into another crystal's structure, and relaxing or resizing it with learned potentials", "space_group": "P-1", "cell": {"a": 6.179, "b": 6.375, "c": 13.949, "alpha": 85.9, "beta": 87.56, "gamma": 89.7}, "sites": [["Ba", "2i", 0.2352, 0.4796, 0.1087], ["Ba", "2i", 0.2646, 0.0134, 0.8918], ["As", "2i", 0.2364, 0.6133, 0.6382], ["As", "2i", 0.2674, 0.9969, 0.3636], ["Se", "2i", 0.1605, 0.3653, 0.3768], ["Se", "2i", 0.2253, 0.9652, 0.1987], ["Se", "2i", 0.2747, 0.5258, 0.8028], ["Se", "2i", 0.3334, 0.9861, 0.6289], ["F", "2i", 0.0008, 0.7528, 0.0021], ["F", "2i", 0.4989, 0.2539, 0.9975]]}}, "notes_on_the_results": {"notes": ["Through its 5 Se and 4 F, each Ba shares faces with 4 Ba, edges with 4 Ba and 2 As, and corners with 4 Ba and 2 As. Through its 3 Se, each As shares edges with 2 Ba, and corners with 2 Ba and 2 As (As–Se–As 104 to 106°).", "The strongest bonds, judged by their lengths, form layers, and the shortest contact between those is As–Se at 3.54 Å.", "No moments survive from a start with parallel spins.", "The band gap is indirect, from a point near k = (0.13, −0.17, 0.42) to a point near k = (0.4, 0.44, 0.04). The least direct gap lies at a point near k = (0.38, 0.38, 0). Here k is in the reciprocal axes of the conventional cell."]}, "run_times": {"relaxation_and_ground_state": ["The learned potential PET-MAD, first guess at the structure, which DFT may not use (20 atoms): 14 s on 4 vCPUs (Intel Xeon).", "r²SCAN+rVV10 single point (20 atoms, 18 k-points, spin-polarised): 14 s on 16 vCPUs (AMD EPYC).", "r²SCAN+rVV10 relaxation, 2 runs (20 atoms): 28 s (90 k-points, 2 steps) and 31 s (18 k-points, 11 steps) on 16 vCPUs (AMD EPYC).", "r²SCAN+rVV10 single point with band energies, 2 runs (20 atoms, 24 k-points): 18 s (bands at 31 k-points) and 28 s (bands at 70 k-points) on 16 vCPUs (AMD EPYC).", "Together these used 33 vCPU-minutes."]}}